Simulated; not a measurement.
{"molecule": "PCl2(NEt2)", "what": "The cross section and rate for the ionisation of dichloro(diethylamino)phosphine by electrons, with its polarisability, in the gas", "formula": "C4H10Cl2NP", "ligands": {"NEt2": "diethylamido"}, "about": "Each species is calculated as one molecule in vacuum, in its lowest form found. Molecules are chosen to fill series, and some have never been made.", "series": ["The ions of MCl2(NEt2), in the gas", "The ions of P(NEt2)X2, in the gas", "The ions of PCl2X, in the gas"], "method": {"structure": "The lowest form found of the neutral, a singlet, from starts that the learned potential OrbMol-v2 proposed. It was relaxed in ωB97X-D3(BJ), in PySCF.", "cross_section": "The binary-encounter-Bethe (BEB) model of Kim and Rudd (Phys. Rev. A 50, 3954), a formula with no fitted constant, on the binding and kinetic energies of Hartree–Fock orbitals from PySCF 2.15.1. Those are in def2-TZVP. The level with the largest share (82%) of the orbital that ωB97X-D3(BJ)'s ion lacks is moved to ωB97M-V's vertical ionisation energy, as is any that lies above that, and the others keep Hartree–Fock's energies, which are often too deep. The rates depend strongly on those levels, so they're rougher than the peak. It's the total over all the ions that a collision gives, but leaves out excitation followed by autoionisation. Orbitals of like energies are listed together. Atoms beyond Ne have that basis uncontracted, and SBKJC core potentials, after Huo and Kim (Chem. Phys. Lett. 319, 576). Ionisation from those cores is left out.", "on_G₀W₀'s_levels": "The same sum, on ωB97X-D3(BJ)'s orbitals in that basis, with their binding energies from PySCF's G₀W₀ (density-fitted, by analytic continuation), and with no level moved. Each estimates a band of the photoelectron spectrum, without spin–orbit coupling, though beyond about 20 eV a real band often breaks up into satellites. Levels that DFT puts deeper than 40 eV only keep DFT's energies, and are marked so. A level's make-up is Löwdin's, in the free atoms' orbitals.", "dipole_and_polarisability": "ωB97M-V without its VV10 term, in PySCF, with all electrons in x2c-TZVPPall and diffuse functions. The polarisability is the electronic part alone, from the dipole in small static fields."}, "checks_against_measurements": ["On 13 measured peak cross sections of main-group molecules (etchants, CO2 and halides of Si, Ga, Ge and Sn), BEB on Hartree–Fock's levels is off by a mean of 1.54 Å² (20.6%), and it misses the limits that were set beforehand (20% in values, 50% in their differences, and 85% of those with the right sign). Its mean signed error is -9.8%, and its largest is 3.71 Å². Its differences between related molecules are 38% off, and 10 of the 11 that are clearly not zero have the right sign. On those 13, BEB on G₀W₀'s levels is off by 22.7%, and misses the limits too. On 7 more (alcohols, oxides of nitrogen and C2H2), which are too few to judge, the two are off by 12.5% and 20.6%, or 16.1% and 19.5% with a rough value for SiMe4.", "The rates, and the cross sections away from the peak, aren't checked.", "On 240 measured photoelectron bands up to 20 eV, of 50 small closed-shell molecules with no metal (matched in order), G₀W₀ is off by a mean of 0.24 eV (1.6%) and at most 1.0 eV, which passes the limit of 3% that was set beforehand. On 58 measured first bands of closed shells, many with heavy atoms, G₀W₀ is off by a mean of 0.15 eV (1.3%) and at most 0.5 eV, which passes the limit of 3% that was set beforehand. Radicals' aren't checked.", "On 16 measured polarisabilities (of hydrides, halides, three metallocenes and OsO4), ωB97M-V is off by a mean of 0.31 Å³ (3.6%), which passes the limit of 6% that was set beforehand, as do its trends. It had no case like this one, so this counts as unchecked."], "vertical_ionisation_energy_eV": {"ωB97M-V": 9.09, "PBE0-D3(BJ)": 8.9, "r²SCAN-D4": 8.75, "B2GP-PLYP-D3(BJ)": 9.08, "CCSD(T)": 9.17}, "Hartree–Fock_orbitals_[binding_eV,kinetic_eV,electrons]": [[10.2, 25.0, 2], [10.5, 41.1, 2, "moved to the ionisation energy"], [11.9, 25.3, 2], [12.6, 24.5, 2], [12.8, 27.5, 2], [13.3, 27.2, 2], [13.8, 30.5, 2], [14.0, 25.3, 2], [14.5, 29.9, 4], [14.9, 28.0, 2], [15.1, 25.1, 2], [16.2, 28.8, 4], [16.6, 29.7, 2], [18.1, 23.0, 2], [18.2, 28.6, 2], [20.4, 29.6, 2], [23.2, 31.2, 2], [23.9, 35.1, 2], [27.1, 36.3, 2], [28.4, 36.4, 2], [29.3, 15.0, 2], [30.6, 15.6, 2], [34.2, 42.6, 2], [306.2, 435.9, 8], [423.9, 601.8, 2]], "BEB_cross_section_Å²": {"10 eV": 0.128, "12 eV": 0.692, "15 eV": 2.49, "20 eV": 7.25, "30 eV": 14.3, "50 eV": 20.3, "70 eV": 21.5, "100 eV": 20.9, "200 eV": 16.5, "500 eV": 9.56, "1000 eV": 5.77}, "its_peak": {"eV": 74, "Å²": 21.6}, "BEB_rate_coefficient_for_Maxwellian_electrons_m³_per_s": {"kT = 2 eV": {"value": 4.4e-16, "with_the_methods'_highest_and_lowest_ionisation_energies": [4.4e-16, 4.9e-16]}, "kT = 3 eV": {"value": 3.8e-15, "with_the_methods'_highest_and_lowest_ionisation_energies": [3.7e-15, 4e-15]}, "kT = 5 eV": {"value": 2.6e-14, "with_the_methods'_highest_and_lowest_ionisation_energies": [2.6e-14, 2.7e-14]}, "kT = 10 eV": {"value": 1.4e-13, "with_the_methods'_highest_and_lowest_ionisation_energies": [1.4e-13, 1.4e-13]}}, "on_G₀W₀'s_levels": {"G₀W₀_levels_[binding_eV,kinetic_eV,electrons,make-up]": [[9.4, 40.2, 2, "48% N 2p, 22% Cl 3p"], [9.8, 27.8, 2, "36% Cl 3p, 28% P 3p"], [11.1, 25.6, 2, "98% Cl 3p"], [11.7, 24.7, 2, "92% Cl 3p"], [11.9, 28.2, 2, "68% Cl 3p"], [12.5, 27.6, 2, "32% C 2p, 31% Cl 3p"], [13.0, 26.3, 2, "46% Cl 3p, 23% C 2p"], [13.0, 30.6, 2, "46% C 2p, 40% H 1s"], [13.6, 30.0, 4, "58% C 2p, 26% H 1s"], [14.1, 25.2, 2, "52% Cl 3p, 20% C 2p"], [14.1, 29.1, 2, "48% C 2p, 30% H 1s"], [15.1, 29.4, 6, "50% C 2p"], [16.7, 24.2, 2, "41% C 2p"], [16.8, 28.4, 2, "46% C 2p, 20% N 2p"], [18.5, 31.5, 2, "29% C 2p, 22% H 1s"], [20.6, 30.7, 2, "22% N 2p, 20% C 2s"], [21.4, 36.0, 2, "35% C 2s, 30% H 1s"], [23.7, 36.8, 2, "41% C 2s, 23% H 1s"], [24.6, 15.2, 2, "88% Cl 3s"], [24.9, 37.5, 2, "57% C 2s, 24% H 1s"], [25.9, 16.6, 2, "65% Cl 3s"], [29.0, 42.1, 2, "42% N 2s, 20% C 2s"], [280.2, 435.5, 8, "99% C 1s", "DFT's"], [392.8, 601.3, 2, "100% N 1s", "DFT's"]], "BEB_cross_section_Å²": {"10 eV": 0.105, "12 eV": 0.826, "15 eV": 3.36, "20 eV": 8.93, "30 eV": 16.8, "50 eV": 23.1, "70 eV": 24.2, "100 eV": 23.3, "200 eV": 18.1, "500 eV": 10.5, "1000 eV": 6.28}, "its_peak": {"eV": 70, "Å²": 24.2}, "BEB_rate_coefficient_for_Maxwellian_electrons_m³_per_s": {"kT = 2 eV": 5.5e-16, "kT = 3 eV": 4.7e-15, "kT = 5 eV": 3.2e-14, "kT = 10 eV": 1.7e-13}, "agreement": "Its first level, at 9.43 eV, is 4% above ωB97M-V's vertical ionisation energy. Its peak is 12% above that on Hartree–Fock's levels, and its rate at kT = 3 eV is 25% above theirs."}, "in_ωB97M-V": {"dipole_moment_D": 3.44, "mean_polarisability_Å³": 16.8}, "atoms_in_ωB97X-D3(BJ)_Å": "P 0.000 0.000 0.000; Cl -0.648 1.782 0.827; Cl -0.857 -1.253 1.434; C -2.902 1.269 -2.056; C -2.458 0.052 -1.252; N -1.008 -0.147 -1.294; C -0.446 -0.788 -2.489; C -0.685 -2.294 -2.548; H -3.997 1.381 -2.006; H -2.623 1.179 -3.118; H -2.440 2.183 -1.655; H -2.755 0.164 -0.200; H -2.955 -0.861 -1.619; H -0.871 -0.289 -3.375; H 0.635 -0.579 -2.505; H -1.759 -2.537 -2.538; H -0.217 -2.795 -1.687; H -0.255 -2.715 -3.471", "run_times": ["ωB97X-D3(BJ) relaxations of a neutral species, with its vibrations, and its single points in four functionals and with spin–orbit coupling, and its ions at that structure, its Hartree–Fock orbitals and its dipole in small fields, in PySCF (18 atoms): 980 s on 8 vCPUs (AMD EPYC).", "ωB97X-D3(BJ) single points of a neutral and its cation, with the neutral's Hartree–Fock orbitals and G0W0 levels, in PySCF (18 atoms): 168 s on 8 vCPUs (AMD EPYC)."]}